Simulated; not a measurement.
{"subject": "Diffusion of one B adatom on monolayer WSe₂", "series": ["Adatoms on monolayer WSe₂, in which the adatom changes", "B adatoms on free-standing monolayers, in which the monolayer changes"], "substrate": "The cell has W₁₆Se₃₂ and one adatom, in 13.20 × 13.20 Å at 60°, and is 18.8 Å high. The sheet is free-standing, with no atom held, and its unstrained r²SCAN+rVV10 lattice constant is 3.299 Å. The clean slab was relaxed in each semilocal method, also from one random shake, which found nothing lower by over 0.02 eV.", "method": {"r²SCAN+rVV10": "Plane-wave PAW in the DFT code, with a cutoff of 450 eV (the middle of a smooth one), 2 × 2 k-points centred on Γ, Gaussian smearing of 0.01 eV extrapolated to zero, and a dipole correction. Spin is collinear, with a free moment. Each site and saddle is converged to 0.03 eV/Å on DFT's own forces, and each saddle's DFT curvature along its path is negative or nearly zero, unless a doubt says otherwise. Forces had an SCF tolerance of 1e-6 eV an atom, which is looser than the default. Each energy had the default, and the program's search for lower electronic states.", "rev-vdW-DF2": "Converged in the same way at its own lattice constant (+0.2%), with a cutoff of 420 eV. r²SCAN+rVV10's points didn't give its barriers, so it had a search of its own, from those paths.", "PBEsol": "Converged in the same way at its own lattice constant (-0.9%), with a cutoff of 420 eV. r²SCAN+rVV10's points didn't give its barriers, so it had a search of its own, from those paths.", "HSE06+D3(BJ)": "Single points on r²SCAN+rVV10's structures, at 420 eV, with the search for lower electronic states. D3 has its published weights, under which its coefficients can jump along a path, so the barriers are HSE06's without it. Only each route's highest saddle was repeated.", "search": "The learned potential PET-MAD-S v1.6.0, corrected to this case's 86 r²SCAN+rVV10 points, proposed the structures. From 6 unlike places it found 3 sites and traced 5 paths between sites. Exchange with the surface's atoms isn't covered. Every energy here is DFT's, but which sites a saddle joins, and the stability of each point in other directions, rest on that corrected potential.", "left_out": "The energies have no zero-point or thermal part, and no spin–orbit coupling. The cell is neutral, and the surface has no defects but those named."}, "known_errors": ["Against 87 measured barriers on flat faces, mostly of metals, r²SCAN+rVV10's median error is 26% (0.08 eV), more often too high than too low, which misses our mark of 20%. Between cases that share an adatom or a substrate and differ by over 0.1 eV, it has the right order in 169 of 186 pairs, with a mean error of 47% of the mean difference. The measurements have errors too, and those of different laboratories sometimes differ severalfold. Only 9 of them aren't on metals (Ge(001), Si(001), TiO2(110), graphene), and there the median error is 31% (0.09 eV), or 26% in PBEsol.", "Against 26 measured adsorption energies of metal atoms, nearly all on metals, r²SCAN+rVV10's median error is 26% (0.53 eV; always guessing the measured median gives 15%), and it binds too strongly in 21. That misses our mark of 10%.", "A harder search from other starts, begun on another potential, was made for 10 random cases of this sort. It changed 1 of 8 barriers by over 0.03 eV (+0.03 eV), and 1 more had a value in only one of the searches. Rearranged structures are only met by chance, and it met one over 0.1 eV below the usual search's lowest in none of those cases. In one its lowest site was 0.4 eV (15%) higher.", "In 5 random cases on sheets, a wider cell changed barriers by a mean of 0.01 eV (2% of their mean size) and at most 0.02 eV, and adsorption energies by a mean of 0.03 eV (1% of their mean size) and at most 0.08 eV. In 1 case the larger cell gave no barrier."], "meanings": "An adsorption energy is from the clean slab and the free atom, and is negative where the atom binds. A barrier for hopping is the highest saddle on the lowest route that was found from the adatom's lowest site to a copy of it, less that site's energy. A structure counts as rearranged, and not as a site, if an atom of the slab has left its place, or if the adatom lies over 2 Å below where it would touch the slab from above (by covalent radii).", "doubts": ["Some of these results are doubtful; see the notes after them."], "energies_eV": {"barrier for hopping, in the easiest direction": {"r²SCAN+rVV10": 1.415, "PBEsol": 0.504, "HSE06": 1.482}, "adsorption energy": {"r²SCAN+rVV10": -2.107, "rev-vdW-DF2": -2.127, "PBEsol": -2.604, "HSE06+D3(BJ)": -2.14}, "adsorption energy in the rearranged structure": {"r²SCAN+rVV10": -3.508}}, "not_found": ["rev-vdW-DF2 has no barrier for hopping in the easiest direction, as the paths that were tried lead down into a rearranged structure."], "agreement_between_methods": ["The barrier for hopping spans 0.978 eV among these 3 methods, or 86% of their mean size.", "The adsorption energy spans 0.497 eV among these 4 methods, or 22% of their mean size.", "They agree on the sign of each energy that more than one of them gives."], "routes_in_r²SCAN+rVV10": {"barrier for hopping, in the easiest direction": "Routes of this height span the whole plane. On the corrected potential one of them has 2 moves, of 2.8 and 0.5 Å, and advances by (1.6, -2.9) Å."}, "sites_and_saddles_in_r²SCAN+rVV10": {"lowest site": {"place": "0.3 Å from the site above W", "nearest_neighbours_A": "1 Se at 1.93, 1 W at 2.05", "height_over_the_clean_slab's_outermost_atom_A": -0.07, "most_displaced_atom_of_the_slab": "W, by 0.55 Å", "adatom's_Bader_charge_e": 0.46, "adatom's_Hirshfeld_moment_muB": 0.01, "cell's_moment_muB": 1.0, "highest_filled_and_lowest_empty_level_at_the_sampled_k_points_from_the_vacuum_eV": {"r²SCAN+rVV10": [-4.3, -4.02], "HSE06+D3(BJ)": [-4.44, -3.82]}, "atoms_around_the_adatom_A": "B 0.00 0.00 0.00; Se -1.63 0.94 0.45; W 0.62 -0.36 -1.92; Se 0.20 -2.07 0.15; Se 1.89 0.86 0.15; W -3.08 -0.14 -1.52; W -1.41 2.74 -1.52; Se -1.33 0.77 -3.11; W -1.44 -3.00 -1.60; W 1.88 2.75 -1.60; Se -3.08 -2.06 0.10; Se 0.24 3.70 0.10; W 1.84 -2.99 -1.66; W 3.51 -0.10 -1.66; Se 3.51 -2.03 0.00; Se 0.18 -2.22 -3.44; Se 2.01 0.96 -3.45"}, "saddle of the hop": {"energy_over_the_lowest_site_eV": 1.415, "place": "0.4 Å from the site above Se", "nearest_neighbours_A": "1 Se at 2.13", "height_over_the_clean_slab's_outermost_atom_A": 2.07, "most_displaced_atom_of_the_slab": "W, by 0.04 Å", "adatom's_Bader_charge_e": 0.09, "adatom's_Hirshfeld_moment_muB": 0.56, "cell's_moment_muB": 1.0, "highest_filled_and_lowest_empty_level_at_the_sampled_k_points_from_the_vacuum_eV": {"r²SCAN+rVV10": [-4.68, -4.09], "HSE06+D3(BJ)": [-4.8, -3.79]}, "adatom's_rough_share_of_the_motion_along_the_path": 0.95, "atoms_around_the_adatom_A": "B 0.00 0.00 0.00; Se -0.38 -0.23 -2.09; Se 1.28 2.64 -2.06; Se 2.93 -0.23 -2.06; Se -2.04 2.64 -2.06; Se 1.27 -3.10 -2.06; W -0.37 1.70 -3.73; W 1.30 -1.19 -3.73"}, "other site 1": {"energy_over_the_lowest_site_eV": 0.048, "place": "the site above W", "nearest_neighbours_A": "1 Se at 1.96, 2 Se at 2.01, 1 W at 2.12", "height_over_the_clean_slab's_outermost_atom_A": 0.21, "most_displaced_atom_of_the_slab": "Se, by 0.40 Å", "adatom's_Bader_charge_e": 0.52, "adatom's_Hirshfeld_moment_muB": 0.02, "cell's_moment_muB": 1.0, "highest_filled_and_lowest_empty_level_at_the_sampled_k_points_from_the_vacuum_eV": {"r²SCAN+rVV10": [-4.27, -3.79]}, "atoms_around_the_adatom_A": "B 0.00 0.00 0.00; Se 1.69 0.97 0.15; Se -1.80 0.89 -0.10; Se -0.12 -2.00 -0.10; W -0.14 -0.08 -2.11; W 1.52 2.74 -1.84; W 3.13 -0.06 -1.84; Se -0.12 3.74 -0.20; Se 3.18 -1.98 -0.20; W -1.75 2.78 -1.89; W 1.53 -2.91 -1.88; W -3.42 -0.10 -1.90; W -1.80 -2.91 -1.90; Se -3.44 -1.99 -0.22; Se 1.56 0.90 -3.60; Se -0.13 -2.05 -3.62; Se -1.84 0.91 -3.63"}, "other site 2": {"energy_over_the_lowest_site_eV": 0.052, "place": "0.8 Å from the site above W", "nearest_neighbours_A": "2 Se at 1.96, 1 W at 2.06", "height_over_the_clean_slab's_outermost_atom_A": -0.31, "most_displaced_atom_of_the_slab": "W, by 0.49 Å", "adatom's_Bader_charge_e": 0.38, "adatom's_Hirshfeld_moment_muB": 0.01, "cell's_moment_muB": 1.0, "highest_filled_and_lowest_empty_level_at_the_sampled_k_points_from_the_vacuum_eV": {"r²SCAN+rVV10": [-4.73, -3.89]}, "atoms_around_the_adatom_A": "B 0.00 0.00 0.00; Se -0.70 -1.69 0.69; Se 1.12 1.47 0.67; W -0.80 0.50 -1.83; Se -2.31 1.36 0.08; W 0.90 -2.40 -1.27; W 2.55 0.45 -1.27; Se 2.63 -1.50 0.37; Se -0.71 -1.58 -3.11; Se 1.04 1.44 -3.12; W -2.33 -2.40 -1.33; W 0.93 3.24 -1.34; Se 2.56 -1.46 -2.94"}, "rearranged structure": {"energy_over_the_lowest_site_eV": -1.401, "place": "beneath the surface", "nearest_neighbours_A": "1 Se at 1.84, 2 W at 2.20, 1 W at 2.33", "height_over_the_clean_slab's_outermost_atom_A": -0.46, "most_displaced_atom_of_the_slab": "Se, by 1.31 Å, with its neighbours 1 B at 1.84, 1 W at 2.87 Å", "adatom's_Bader_charge_e": 0.06, "adatom's_Hirshfeld_moment_muB": 0.08, "cell's_moment_muB": 1.0, "highest_filled_and_lowest_empty_level_at_the_sampled_k_points_from_the_vacuum_eV": {"r²SCAN+rVV10": [-5.17, -4.72]}, "atoms_around_the_adatom_A": "B 0.00 0.00 0.00; Se 0.00 0.95 1.58; W 1.63 -0.73 -1.29; W -1.63 -0.73 -1.29; W 0.00 2.08 -1.05; Se 0.00 0.29 -2.91; Se -1.63 -2.58 0.41; Se 1.63 -2.58 0.41; Se -3.26 0.22 0.42; Se 3.26 0.22 0.43; Se -1.73 3.17 0.48; Se 1.73 3.17 0.48; W 0.00 -3.55 -1.26; W -3.32 2.15 -1.20; W 3.32 2.15 -1.20"}}, "in_the_other_searches": {"rev-vdW-DF2": {"lowest site": {"place": "0.3 Å from the site above W", "nearest_neighbours_A": "1 Se at 1.95, 1 W at 2.06", "size_of_the_adatom's_moment_muB": 0.01}}, "PBEsol": {"lowest site": {"place": "the site above W", "nearest_neighbours_A": "1 Se at 1.96, 2 Se at 2.01, 1 W at 2.13", "size_of_the_adatom's_moment_muB": 0.02}, "saddle of the easiest hop": {"place": "a hexagon's centre", "nearest_neighbours_A": "2 Se at 1.98, 1 Se at 2.05, 1 W at 2.31, 1 W at 2.47, 1 W at 2.48", "size_of_the_adatom's_moment_muB": 0.02}}}, "clean_surface": {"band_edges_on_a_Γ_centred_3x3_mesh_from_the_vacuum_eV": {"r²SCAN+rVV10": [-5.35, -3.64], "HSE06+D3(BJ)": [-5.48, -3.44]}, "the_same_at_the_k_points_of_the_adatom's_runs,_which_can_miss_the_edges": {"r²SCAN+rVV10": [-5.51, -3.41], "HSE06+D3(BJ)": [-5.66, -3.18]}}, "free_atom": {"moment_muB": {"r²SCAN+rVV10": 1.0, "rev-vdW-DF2": 1.0, "PBEsol": 1.0, "HSE06+D3(BJ)": 1.0}}, "notes_on_the_results": {"doubts": ["The search in r²SCAN+rVV10 ended with a site or path that DFT hadn't converged and that might change a barrier.", "r²SCAN+rVV10 converged on a lower minimum than the one given, which the search's last paths don't include, so it may have missed a lower site.", "The search met a structure in which the atom has gone beneath the surface, or displaced or reacted with its atoms, and which is 1.40 eV lower in r²SCAN+rVV10, 1.45 eV lower in rev-vdW-DF2 and 1.34 eV lower in PBEsol. So any barriers are those of a metastable adatom, and the barrier to that structure, which wasn't calculated, may be lower.", "In r²SCAN+rVV10 and PBEsol a path between sites that is lower than the hop leads down into a rearranged structure, on the corrected potential. It wasn't counted as a hop, so the atom may well sink or react before it hops, and no rates are given.", "The separate search in PBEsol gave a lower barrier for hopping in the easiest direction. Its saddle isn't quite r²SCAN+rVV10's, so the difference may be a missed path's, and not the functional's."]}, "run_times": ["r²SCAN+rVV10 scan of a sheet's lattice constant in the DFT code (3 atoms): 15 s on 8 vCPUs (AMD EPYC).", "r²SCAN+rVV10 relaxation of a clean slab (48 atoms): 190 s on 16 vCPUs (AMD EPYC).", "search for sites and paths on the learned potential PET-MAD-S v1.6.0 (49 atoms): 75 s on 8 vCPUs (Intel Xeon).", "r²SCAN+rVV10 single points that steer the search in the DFT code, 7 runs (49 atoms): 67 to 207 s each on 16 vCPUs (AMD EPYC, AMD EPYC 9755, Intel Xeon).", "search for sites and paths on the learned potential PET-MAD-S v1.6.0, corrected to the DFT points so far, 29 runs (49 atoms): 160 to 785 s each on 8 vCPUs (AMD EPYC, Intel Xeon).", "r²SCAN+rVV10 points that settle a minimum, and its search for lower states, in the DFT code, 6 runs (49 atoms): 239 to 693 s each on 16 vCPUs (AMD EPYC, Intel Xeon).", "r²SCAN+rVV10 points that settle a saddle, and its search for lower states, in the DFT code, 4 runs (49 atoms): 419 to 1,577 s each on 16 vCPUs (AMD EPYC).", "r²SCAN+rVV10 single point of a clean slab, with the search for lower states, in the DFT code (48 atoms): 168 s on 16 vCPUs (AMD EPYC).", "r²SCAN+rVV10 states of a free atom in the DFT code (1 atoms): 117 s on 8 vCPUs (AMD EPYC).", "r²SCAN+rVV10 single point of a clean slab, for its band edges, in the DFT code (48 atoms): 8 s on one H200.", "r²SCAN+rVV10 single points for the adatom's vibrations in the DFT code, 2 runs (49 atoms): 179 to 575 s each on 16 vCPUs (AMD EPYC, Intel Xeon).", "rev-vdW-DF2 scan of a sheet's lattice constant in the DFT code (3 atoms): 22 s on 8 vCPUs (AMD EPYC).", "rev-vdW-DF2 relaxation of a clean slab, 2 runs (48 atoms): 28 to 226 s each on 16 vCPUs (Intel Xeon).", "rev-vdW-DF2 single point of a clean slab, with the search for lower states, in the DFT code (48 atoms): 161 s on 16 vCPUs (Intel Xeon).", "rev-vdW-DF2 states of a free atom in the DFT code (1 atoms): 83 s on 8 vCPUs (AMD EPYC).", "rev-vdW-DF2 points that settle a saddle, and its search for lower states, in the DFT code, 11 runs (49 atoms): 201 to 2,849 s each on 16 vCPUs (AMD EPYC, AMD EPYC 9755, Intel Xeon, Intel Xeon 6975P-C).", "rev-vdW-DF2 points that settle a minimum, and its search for lower states, in the DFT code, 7 runs (49 atoms): 141 to 1,566 s each on 16 vCPUs (AMD EPYC, Intel Xeon).", "rev-vdW-DF2 single points that steer the search in the DFT code, 4 runs (49 atoms): 45 to 189 s each on 16 vCPUs (AMD EPYC, Intel Xeon).", "PBEsol scan of a sheet's lattice constant in the DFT code (3 atoms): 18 s on 8 vCPUs (AMD EPYC).", "PBEsol relaxation of a clean slab, 2 runs (48 atoms): 20 to 72 s each on 16 vCPUs (AMD EPYC, Intel Xeon).", "PBEsol single point of a clean slab, with the search for lower states, in the DFT code (48 atoms): 121 s on 16 vCPUs (Intel Xeon).", "PBEsol states of a free atom in the DFT code (1 atoms): 43 s on 8 vCPUs (AMD EPYC).", "PBEsol points that settle a saddle, and its search for lower states, in the DFT code, 7 runs (49 atoms): 187 to 471 s each on 16 vCPUs (AMD EPYC, Intel Xeon).", "PBEsol points that settle a minimum, and its search for lower states, in the DFT code, 7 runs (49 atoms): 213 to 1,143 s each on 16 vCPUs (AMD EPYC, Intel Xeon).", "PBEsol single points that steer the search in the DFT code, 4 runs (49 atoms): 19 to 71 s each on 16 vCPUs (AMD EPYC, Intel Xeon, Intel Xeon 6975P-C).", "HSE06+D3(BJ) single point of a clean slab, with the search for lower states, in the DFT code (48 atoms): 1,375 s on 32 vCPUs (AMD EPYC 9755).", "HSE06+D3(BJ) states of a free atom in the DFT code (1 atoms): 96 s on 8 vCPUs (AMD EPYC).", "HSE06+D3(BJ) single point of a clean slab, for its band edges, in the DFT code (48 atoms): 103 s on 32 vCPUs (AMD EPYC 9755).", "HSE06+D3(BJ) single points, with the search for lower states, in the DFT code (49 atoms): 104 s on one H100."]}